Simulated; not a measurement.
{"formula": "Sc3Pd12Cu", "space_group": "P4/mmm", "property": "relaxed structure and formation energy", "method": {"name": "r²SCAN", "program": "dft", "known_error": "On alloys and other crystals with few anions or none in our tests, it missed measured formation enthalpies by 0.05 eV per atom and volumes by 1.5% on average. Its competing phases and elements may have used any of our builds. Put on one zero, their energies agreed within 0.13 meV per atom in nine of ten, but about one magnetic run in fifty ended in another state."}, "notes": ["A learned potential took the relaxation's first steps, and DFT finished it. No distortion of lower symmetry was looked for, except any that an order of spins or orbitals brings, so the crystal may be unstable against one.", "The hull is built from a list of measured and predicted phases of these elements, in the same method. Most of those were relaxed by a learned potential and then loosely by DFT, which in a few left the potential's cell as it was.", "In our tests the cohesive energies of 22 transition metals missed by 0.4 eV per atom on average, and a compound carries its elements' errors in proportion.", "The states at the Fermi level are averaged over about 0.1 eV.", "A label such as Sc1 counts that element's sites, in the structure's order.", "The formation energy is relative to hcp Sc (ferromagnetic in r²SCAN, unlike the real metal; the moments lower that metal by about 40 meV per Sc atom), fcc Pd (ferromagnetic in r²SCAN, unlike the real metal; the moments lower that metal by about 10 meV per Pd atom) and fcc Cu.", "Our list of phases has no other structure of this formula, so none was compared."], "structure": {"cell": {"a": 3.949, "c": 15.723}, "sites": [["Sc", "1a", 0, 0, 0], ["Sc", "2g", 0, 0, 0.2546], ["Pd", "1c", 0.5, 0.5, 0], ["Pd", "1d", 0.5, 0.5, 0.5], ["Pd", "2h", 0.5, 0.5, 0.2539], ["Pd", "4i", 0, 0.5, 0.1271], ["Pd", "4i", 0, 0.5, 0.3807], ["Cu", "1b", 0, 0, 0.5]], "relaxed_in": "r²SCAN", "before_relaxation": {"source": "a calculated one from the Alexandria database", "space_group": "P4/mmm", "cell": {"a": 3.988, "c": 15.917}, "sites": [["Sc", "1a", 0, 0, 0], ["Sc", "2g", 0, 0, 0.2547], ["Pd", "1c", 0.5, 0.5, 0], ["Pd", "1d", 0.5, 0.5, 0.5], ["Pd", "2h", 0.5, 0.5, 0.2538], ["Pd", "4i", 0, 0.5, 0.127], ["Pd", "4i", 0, 0.5, 0.3804], ["Cu", "1b", 0, 0, 0.5]]}}, "values": {"formation_energy_eV_per_atom": -0.657, "energy_above_hull_meV_per_atom": 19, "cohesive_energy_eV_per_atom": 4.73, "band_gap_eV": 0.0, "states_at_fermi_level_per_eV_per_atom": 0.82, "unenhanced_sommerfeld_coefficient_mJ_per_K2_per_mol_of_atoms": 1.94, "density_g_per_cm3": 9.99, "volume_Å3_per_atom": 15.33, "magnetic_order": "none", "dimensions_of_bonding": 3, "is_polar": false, "nearest_neighbours_Å": {"Pd–Cu": 2.72, "Pd–Pd": 2.72, "Sc–Pd": 2.79}, "neighbours": {"Sc1 and Sc2": "12 Pd at 2.79 to 2.81 Å [cuboctahedron]", "Pd1, Pd3 and Pd4": "4 Sc at 2.79 to 2.81 Å and 8 Pd at 2.79 to 2.81 Å [cuboctahedron]", "Pd2": "8 Pd at 2.72 Å and 4 Cu at 2.79 Å [cuboctahedron]", "Pd5": "8 Pd (2 at 2.72, 4 at 2.79 and 2 at 2.81 Å), 2 Cu at 2.72 Å and 2 Sc at 2.80 Å [cuboctahedron]", "Cu": "12 Pd (8 at 2.72 and 4 at 2.79 Å) [cuboctahedron]"}, "shortest_distances_of_other_pairs_Å": {"Sc–Cu": 3.86, "Sc–Sc": 3.95, "Cu–Cu": 3.95}, "lowest_mixture_of_other_formulas": [{"formula": "ScPd3", "space_group": "Pm-3m", "share_of_atoms": 0.5, "formation_energy_eV_per_atom": -0.867, "structure_is_from": "the Materials Project"}, {"formula": "ScPd5", "space_group": "Cmmm", "share_of_atoms": 0.375, "formation_energy_eV_per_atom": -0.607, "structure_is_from": "OQMD"}, {"formula": "PdCu", "space_group": "Pm-3m", "share_of_atoms": 0.125, "formation_energy_eV_per_atom": -0.124, "structure_is_from": "the Materials Project"}], "energy_above_that_mixture_meV_per_atom": 19}, "notes_on_the_results": {"notes": ["The relaxed crystal is itself among the listed phases, one from Alexandria.", "No lower state came from starting with parallel or opposed spins."]}, "run_times": {"relaxation_and_ground_state": ["The learned potential PET-MAD, first guess at the structure, which DFT may not use (16 atoms): 11 s on 4 vCPUs (Intel Xeon).", "r²SCAN single point, 3 runs (16 atoms): from 9 s (196 k-points, light settings) to 17 s (32 k-points, spin-polarised) on 4 vCPUs, summing to 36 s.", "r²SCAN single point, 18 runs: from 11 s (16 atoms, 243 k-points, spin-polarised, light settings) to 44 s (32 atoms, 98 k-points, spin-polarised, light settings) on 16 vCPUs, summing to 4.9 min.", "r²SCAN relaxation (16 atoms, 196 k-points, 5 steps): 13 s on 16 vCPUs (AMD EPYC).", "r²SCAN single point with band energies (16 atoms, 196 k-points, bands at 111 k-points): 15 s on 16 vCPUs (AMD EPYC).", "Together these used 89 vCPU-minutes."]}}